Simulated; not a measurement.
{"series": "The ions of M(OMe)3(OSiMe3), in the gas", "what_changes": "the central atom, M", "about": "These values are gathered from the members' own records, and the series may have further members that aren't given here. A pair of members is compared in the methods that have both. The methods disagree on it if two put it in opposite orders, each by more than any stated margin, and it's otherwise too close to tell if one is within that margin. Signs are counted likewise. A percentage is null where the mean size is within the margin. Agreement between methods doesn't show that they're right.", "quantities": [{"quantity": "the vertical ionisation energy, in eV", "methods_and_checks": ["Single points in PySCF, in a triple-zeta basis with diffuse functions (quadruple zeta for CCSD(T)), on ωB97X-D3(BJ) structures, with a shared spin–orbit shift and, unless the value is vertical, zero-point energy. A member may never have been made. The check that follows covers only the members that are marked as within it. On 24 measured vertical ionisation energies of transition metals' compounds (d⁰ and d¹⁰ halides and oxides, metallocenes and two carbonyls), ωB97M-V is off by a mean of 0.22 eV (2.3%), which passes the limit of 5% that was set beforehand, as do its trends."], "members": [{"member": "Ti(OMe)3(OSiMe3)", "ωB97M-V": 9.66, "PBE0-D3(BJ)": 9.09, "r²SCAN-D4": 8.66, "B2GP-PLYP-D3(BJ)": 9.55}, {"member": "Zr(OMe)3(OSiMe3)", "ωB97M-V": 9.69, "PBE0-D3(BJ)": 9.0, "r²SCAN-D4": 8.48, "B2GP-PLYP-D3(BJ)": 9.62}, {"member": "Hf(OMe)3(OSiMe3)", "ωB97M-V": 9.7, "PBE0-D3(BJ)": 8.99, "r²SCAN-D4": 8.46, "B2GP-PLYP-D3(BJ)": 9.61}], "agreement": {"margin": 0.05, "all methods": {"on_each_member's_sign": {"agree": 3, "disagree": 0}, "on_each_pair's_order": {"agree": 0, "disagree": 2, "too_close_to_tell": 1}}, "PBE0-D3(BJ) against ωB97M-V": {"on_each_member's_sign": {"agree": 3, "disagree": 0}, "on_each_pair's_order": {"agree": 0, "disagree": 0, "too_close_to_tell": 3}, "mean_difference": -0.657, "mean_absolute_difference_as_percent_of_the_mean_size": 6.8, "mean_absolute_difference_in_changes_between_members_as_percent_of_their_mean_size": null}, "r²SCAN-D4 against ωB97M-V": {"on_each_member's_sign": {"agree": 3, "disagree": 0}, "on_each_pair's_order": {"agree": 0, "disagree": 0, "too_close_to_tell": 3}, "mean_difference": -1.15, "mean_absolute_difference_as_percent_of_the_mean_size": 11.9, "mean_absolute_difference_in_changes_between_members_as_percent_of_their_mean_size": null}, "B2GP-PLYP-D3(BJ) against ωB97M-V": {"on_each_member's_sign": {"agree": 3, "disagree": 0}, "on_each_pair's_order": {"agree": 0, "disagree": 0, "too_close_to_tell": 3}, "mean_difference": -0.09, "mean_absolute_difference_as_percent_of_the_mean_size": 0.9, "mean_absolute_difference_in_changes_between_members_as_percent_of_their_mean_size": null}}}, {"quantity": "the adiabatic ionisation energy, in eV", "methods_and_checks": ["Single points in PySCF, in a triple-zeta basis with diffuse functions (quadruple zeta for CCSD(T)), on ωB97X-D3(BJ) structures, with a shared spin–orbit shift and, unless the value is vertical, zero-point energy. A member may never have been made. Each ion has the lowest form that any start reached. Other isomers weren't searched for, and may lie lower. The check that follows covers only the members that are marked as within it. On 23 measured adiabatic ionisation energies of transition metals' compounds (small oxides, carbonyls, Cp compounds and three monofluorides), ωB97M-V is off by a mean of 0.22 eV (2.9%), which passes the limit of 5% that was set beforehand, as do its trends."], "members": [{"member": "Ti(OMe)3(OSiMe3)", "ωB97M-V": 8.71, "PBE0-D3(BJ)": 8.55, "r²SCAN-D4": 8.41, "B2GP-PLYP-D3(BJ)": 8.62}, {"member": "Zr(OMe)3(OSiMe3)", "ωB97M-V": 8.78, "PBE0-D3(BJ)": 8.62, "r²SCAN-D4": 8.47, "B2GP-PLYP-D3(BJ)": 8.71}, {"member": "Hf(OMe)3(OSiMe3)", "ωB97M-V": 8.83, "PBE0-D3(BJ)": 8.67, "r²SCAN-D4": 8.53, "B2GP-PLYP-D3(BJ)": 8.76}], "agreement": {"margin": 0.05, "all methods": {"on_each_member's_sign": {"agree": 3, "disagree": 0}, "on_each_pair's_order": {"agree": 2, "disagree": 0, "too_close_to_tell": 1}}, "PBE0-D3(BJ) against ωB97M-V": {"on_each_member's_sign": {"agree": 3, "disagree": 0}, "on_each_pair's_order": {"agree": 2, "disagree": 0, "too_close_to_tell": 1}, "mean_difference": -0.16, "mean_absolute_difference_as_percent_of_the_mean_size": 1.8, "mean_absolute_difference_in_changes_between_members_as_percent_of_their_mean_size": 0.0}, "r²SCAN-D4 against ωB97M-V": {"on_each_member's_sign": {"agree": 3, "disagree": 0}, "on_each_pair's_order": {"agree": 2, "disagree": 0, "too_close_to_tell": 1}, "mean_difference": -0.303, "mean_absolute_difference_as_percent_of_the_mean_size": 3.5, "mean_absolute_difference_in_changes_between_members_as_percent_of_their_mean_size": 8.3}, "B2GP-PLYP-D3(BJ) against ωB97M-V": {"on_each_member's_sign": {"agree": 3, "disagree": 0}, "on_each_pair's_order": {"agree": 2, "disagree": 0, "too_close_to_tell": 1}, "mean_difference": -0.0767, "mean_absolute_difference_as_percent_of_the_mean_size": 0.9, "mean_absolute_difference_in_changes_between_members_as_percent_of_their_mean_size": 16.7}}}, {"quantity": "the adiabatic electron affinity, in eV", "methods_and_checks": ["Single points in PySCF, in a triple-zeta basis with diffuse functions (quadruple zeta for CCSD(T)), on ωB97X-D3(BJ) structures, with a shared spin–orbit shift and, unless the value is vertical, zero-point energy. A member may never have been made. Each ion has the lowest form that any start reached. Other isomers weren't searched for, and may lie lower. The check that follows covers only the members that are marked as within it. On 36 measured adiabatic electron affinities of transition metals' compounds (mostly oxides and carbonyls, with only two halides), ωB97M-V is off by a mean of 0.20 eV (9.8%), which passes the limit of 12% that was set beforehand, as do its trends."], "members": [{"member": "Ti(OMe)3(OSiMe3)", "ωB97M-V": 0.66, "PBE0-D3(BJ)": 0.45, "r²SCAN-D4": 0.16, "B2GP-PLYP-D3(BJ)": 0.32}, {"member": "Zr(OMe)3(OSiMe3)", "note": "In ωB97M-V the anion lies above the neutral and a free electron, so it's at best metastable.", "ωB97M-V": -0.38, "PBE0-D3(BJ)": -0.35, "r²SCAN-D4": -0.23, "B2GP-PLYP-D3(BJ)": -0.44}, {"member": "Hf(OMe)3(OSiMe3)", "note": "In ωB97M-V the anion lies above the neutral and a free electron, so it's at best metastable.", "ωB97M-V": -0.64, "PBE0-D3(BJ)": -0.6, "r²SCAN-D4": -0.51, "B2GP-PLYP-D3(BJ)": -0.67}], "agreement": {"margin": 0.05, "all methods": {"on_each_member's_sign": {"agree": 3, "disagree": 0}, "on_each_pair's_order": {"agree": 3, "disagree": 0}}, "PBE0-D3(BJ) against ωB97M-V": {"on_each_member's_sign": {"agree": 3, "disagree": 0}, "on_each_pair's_order": {"agree": 3, "disagree": 0}, "mean_difference": -0.0467, "mean_absolute_difference_as_percent_of_the_mean_size": 16.7, "mean_absolute_difference_in_changes_between_members_as_percent_of_their_mean_size": 19.2}, "r²SCAN-D4 against ωB97M-V": {"on_each_member's_sign": {"agree": 3, "disagree": 0}, "on_each_pair's_order": {"agree": 3, "disagree": 0}, "mean_difference": -0.0733, "mean_absolute_difference_as_percent_of_the_mean_size": 46.4, "mean_absolute_difference_in_changes_between_members_as_percent_of_their_mean_size": 50.0}, "B2GP-PLYP-D3(BJ) against ωB97M-V": {"on_each_member's_sign": {"agree": 3, "disagree": 0}, "on_each_pair's_order": {"agree": 3, "disagree": 0}, "mean_difference": -0.143, "mean_absolute_difference_as_percent_of_the_mean_size": 25.6, "mean_absolute_difference_in_changes_between_members_as_percent_of_their_mean_size": 23.8}}}, {"quantity": "the peak of the total cross section for ionisation by electrons, in Å²", "methods_and_checks": ["The binary-encounter-Bethe (BEB) model, on PySCF's Hartree–Fock orbitals with its threshold moved to DFT's ionisation energy, or on G₀W₀'s levels from ωB97X-D3(BJ). Both have core potentials beyond Ne. On 1 measured peak cross section of a transition metal's compound, BEB on Hartree–Fock's levels is off by 0.30 Å² (2.0%), but that is too few to judge."], "members": [{"member": "Ti(OMe)3(OSiMe3)", "BEB on Hartree–Fock's levels": 28.7, "BEB on G₀W₀'s levels": 33.1}, {"member": "Zr(OMe)3(OSiMe3)", "BEB on Hartree–Fock's levels": 29.7, "BEB on G₀W₀'s levels": 34.2}, {"member": "Hf(OMe)3(OSiMe3)", "BEB on Hartree–Fock's levels": 29.6, "BEB on G₀W₀'s levels": 33.9}], "agreement": {"BEB on G₀W₀'s levels against BEB on Hartree–Fock's levels": {"on_each_member's_sign": {"agree": 3, "disagree": 0}, "on_each_pair's_order": {"agree": 3, "disagree": 0}, "mean_difference": 4.4, "mean_absolute_difference_as_percent_of_the_mean_size": 15.0, "mean_absolute_difference_in_changes_between_members_as_percent_of_their_mean_size": 20.0}}}, {"quantity": "the mean static electronic polarisability, in Å³", "methods_and_checks": ["ωB97M-V without its VV10 term, in PySCF, with all electrons in x2c-TZVPPall and diffuse functions. The polarisability is the electronic part alone, from the dipole in small static fields. The check that follows covers only the members that are marked as within it. On 16 measured polarisabilities (of hydrides, halides, three metallocenes and OsO4), ωB97M-V is off by a mean of 0.31 Å³ (3.6%), which passes the limit of 6% that was set beforehand, as do its trends."], "members": [{"member": "Ti(OMe)3(OSiMe3)", "ωB97M-V": 23.2}, {"member": "Zr(OMe)3(OSiMe3)", "ωB97M-V": 23.9}, {"member": "Hf(OMe)3(OSiMe3)", "ωB97M-V": 23.5}]}]}